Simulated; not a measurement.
{"formula": "Y6TeO12", "space_group": "R-3", "property": "electric field gradients and quadrupole couplings", "method": {"name": "r²SCAN", "program": "dft", "known_error": "In our tests on 74 crystals, 83 quadrupole couplings of various elements lay typically 10% from the measured ones, and within 25% four times in five, though small ones can be far off."}, "notes": ["The gradients are for atoms at rest. Vzz is the tensor's principal value of largest size. A coupling is the size of eQVzz/h, for the isotope's tabulated quadrupole moment Q (Stone, IAEA, INDC(NDS)-0833, 2021). A site's number counts its element's sites in the structure's order.", "Spin–orbit coupling is left out, which can move the gradients at and beside Te. In our tests it moved some heavy elements' by next to nothing, and Bi's in Bi₂Se₃ by over half.", "The remaining notes are on the crystal's structure and ground state.", "The gap in r²SCAN is typically 20 to 30% too narrow, by our tests."], "values": {"sites": {"Y": {"Vzz_1e21_V_per_m2": -13.0, "asymmetry": 0.33}, "Te": {"Vzz_1e21_V_per_m2": 2.91, "asymmetry": 0.0}, "O1": {"Vzz_1e21_V_per_m2": 2.44, "asymmetry": 0.8, "Vzz_axis": "at 86° to its shortest bond (to Y)", "isotope": "17O", "quadrupole_coupling_size_MHz": 1.51, "highest_NQR_line_MHz": 0.413}, "O2": {"Vzz_1e21_V_per_m2": 10.6, "asymmetry": 0.08, "Vzz_axis": "towards a neighbouring Te", "isotope": "17O", "quadrupole_coupling_size_MHz": 6.55, "highest_NQR_line_MHz": 1.96}}}, "structure": {"cell": {"a": 9.784, "c": 9.334}, "sites": [["Y", "18f", 0.0415, 0.2532, 0.6441], ["Te", "3a", 0, 0, 0], ["O", "18f", 0.0318, 0.2241, 0.4011], ["O", "18f", 0.0408, 0.1849, 0.8888]], "relaxed_in": "r²SCAN", "starting_structure": "a calculated one from the Materials Project"}, "ground_state": {"method": "r²SCAN", "program": "dft", "energy_above_hull_meV_per_atom": 0, "magnetic_order": "none"}, "notes_on_the_results": {"notes": ["By Löwdin's projections, O1's p orbital along the axis of Vzz holds 1.66 electrons, and the two across it 1.69 each on average; O2's p orbital along the axis of Vzz holds 1.50 electrons, and the two across it 1.78 each on average. These counts move charge from anions to cations, so they compare only between sites with like neighbours, and to about 0.03 electron. They can explain a change of tens of percent in a gradient, but no smaller one."]}, "run_times": {"this_property": ["r²SCAN single point with electric field gradients (19 atoms, 160 k-points): 8 s on 4 vCPUs (AMD EPYC).", "r²SCAN single point (19 atoms, 160 k-points): 34 s on 4 vCPUs (AMD EPYC).", "Together these used 2.8 vCPU-minutes."]}}